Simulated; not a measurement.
{"material": "amorphous GaYO₃ on 3C-SiC", "family": "amorphous insulators on silicon, germanium and other cubic channels", "design": {"channel": "3C-SiC", "host": "Ga", "guest": "Y", "share": 0.5, "nitrogen": 0}, "what": "band alignment of amorphous GaYO₃ and 3C-SiC(001), as the mean of 10 stacks", "method": "A stack is periodic, with two abrupt interfaces on 3C-SiC(001), and has no native oxide, interlayer, hydrogen or fixed charge. Both of the channel's faces end in Si. The insulator has just enough extra anions to take the electrons of the faces' cut bonds. The insulator was melted and quenched between the faces by the learned potential PET-MAD, with every mass set to 25 u, under restraints that keep the channel whole, its back bonds free of anions, the anions apart and the film unpolarised. Then r²SCAN relaxed it for up to about eight steps at one k-point, with the channel's inner planes held, and lined up the two sides by the potentials at their atoms. The insulator's edges are medians over 6 cells of the glass alone, which PET-MAD quenched and r²SCAN relaxed. They are from PBE0 with 1/ε∞ of exact exchange, in one snapshot of PET-MAD's zero-point and 300 K vibrations. The channel's edges are HSE06's at r²SCAN's lattice, with the valence edge raised as spin–orbit coupling raises r²SCAN's. The code is our DFT code, but for the channel's lattice and spin–orbit shift and the glass's ε∞, which are VASP's. The optical permittivity is from r²SCAN in VASP.", "check_against_measurements": {"summary": "This method failed its check, against internal photoemission from one group on 12 channels and photoemission from seven groups on silicon. Between channels, a change in the insulator's conduction edge over the channel's valence edge was 0.68 eV off (root mean square), where 0.5 was allowed and predicting no change gives 0.70. A change of insulator was 0.69 eV off for electrons, against 0.64, and 0.87 for holes, against 0.92. Without silica, both were about twice as far off as predicting no change. Against internal photoemission, the conduction edges of insulators other than silica lay 0.5 eV too low on silicon, on average, and 0.5 eV too high on germanium. Barriers for holes were 0.7 eV too high on average, and Al₂O₃'s and HfO₂'s on silicon 0.9 to 2.3 eV too high. Nine of the alloy channels weren't compared, SiGe among them. The channel's gap, which the barrier for electrons subtracts, is unchecked, as are the density, the permittivity and the bonds.", "properties": {}}, "caveats": ["The potential feels no long-range field, and it sets where the ions near the interface end up, and so the interface's dipole. Melting eight pairs again in r²SCAN moved their mean barriers by up to 0.7 eV, and the standard errors leave that out.", "A stack has a gap if r²SCAN gives it over 0.3 eV at its one k-point. The others are averaged in, and the mean is unsound if they are the majority.", "By our own rule, a cell is partly crystallised if its cations' strongest Bragg peak is over half a perfect crystal's. Glassy ones have 0.15 to 0.4 of it, and some lie between.", "The hybrid's gaps of these glasses can miss those of real films by about 2 eV either way. Silica's is 9.9 eV against a measured 8.9 (Afanas'ev and Stesmans, 2000)."], "percent_of_stacks_with_a_gap": 100.0, "channel_gap_ev": 2.221, "values": {"electron_barrier_ev": 1.646, "hole_barrier_ev": 1.557, "insulator_gap_ev": 5.424, "density_g_cm3": 4.961, "optical_permittivity": 3.523}, "standard_errors_of_sampling": {"electron_barrier_ev": 0.113, "hole_barrier_ev": 0.125, "insulator_gap_ev": 0.091, "density_g_cm3": 0.055, "optical_permittivity": 0.032}, "standard_deviation_between_stacks_ev": 0.337, "with_the_glass_edges_from": {"r2scan": {"electron_barrier_ev": 1.03, "hole_barrier_ev": 0.35}, "hse06": {"electron_barrier_ev": 1.341, "hole_barrier_ev": 1.098}, "dielectric_dependent_pbe0_at_rest": {"electron_barrier_ev": 1.779, "hole_barrier_ev": 1.688}}, "partly_crystallised_but_counted_with_the_rest": {"stacks": "0 of 10", "cells_of_the_glass": "0 of 6"}, "definitions": "The barrier for holes is the channel's valence edge less the insulator's, and that for electrons is the insulator's conduction edge less the channel's. By our own rule, the glass's valence edge passes over one filled level for every 20 anions, which in oxides usually puts it 0.2 to 0.7 eV under the highest, and with nitrogen can put it further. Its conduction edge passes over up to as many empty levels that are spread over fewer than ten atoms.", "run_times": ["r²SCAN and HSE06 on the channel's crystal in our DFT code (8 atoms): 9 s on 16 vCPUs (AMD EPYC).", "melt, quench and vibrations of the glass with PET-MAD, 6 runs (110 atoms): 2,255 to 2,352 s each on 4 vCPUs (AMD EPYC).", "r²SCAN relaxation of the glass in our DFT code, 6 runs (110 atoms): 158 to 882 s each on 16 vCPUs (AMD EPYC, Intel Xeon).", "levels of the glass in our DFT code, once with HSE06 and twice with dielectric-dependent PBE0, 6 runs (110 atoms): 280 to 1,529 s each on 16 vCPUs (AMD EPYC, Intel Xeon).", "melt and quench of the insulator on the channel with PET-MAD, 10 runs (235 atoms): 532 to 2,068 s each on 16 vCPUs (AMD EPYC, Intel Xeon).", "r²SCAN relaxation of the stack in our DFT code, 10 runs (235 atoms): 98 to 202 s each on 16 vCPUs (AMD EPYC, Intel Xeon)."]}